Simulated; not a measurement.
{"formula": "C13H14CuN2O6", "space_group": "P-1", "property": "refractive index and optical absorption", "method": {"name": "r²SCAN+rVV10 by independent particles, moved to HSE06's gap, without excitons, local fields, phonons or spin–orbit coupling", "program": "dft", "known_error": "We have no test on magnets, and in our tests on 54 other crystals with direct gaps over 1.2 eV, it missed the refractive index measured below the gap by 3% on average."}, "notes": ["In a magnet one shift for all transitions is crude, and those within an ion's own shell, which colour many such crystals, are missing. Local fields, which are strong in a molecule or a molecular ion, would lower the index most along its bonds, and can halve the birefringence, though they hardly changed a carbonate's.", "The onsets share the error of HSE06's gap. In our tests on nine magnetic oxides of copper, HSE06's gap was always wider than the measured one, by 1.4 eV on average.", "The remaining notes are on the crystal's structure and ground state.", "r²SCAN binds monovalent Cu in oxides too weakly against divalent Cu and the metal, by about 0.1 eV for each Cu atom in our test against measurement. So it makes Cu₂O unstable against CuO and Cu, though the real one is stable.", "Without a U, the gap in r²SCAN+rVV10 of a compound with moments on an open d shell can be several times too narrow.", "r²SCAN+rVV10 can choose the wrong magnetic order, or give one to a crystal that really has none."], "structure": {"cell": {"a": 9.211, "b": 8.998, "c": 10.314, "alpha": 59.62, "beta": 66.01, "gamma": 73.11}, "sites": [["N", "2i", 0.1367, 0.2595, 0.0714], ["N", "2i", 0.2771, 0.291, 0.0365], ["H", "2i", 0.0657, 0.9736, 0.8225], ["H", "2i", 0.0715, 0.799, 1.0064], ["H", "2i", 0.1026, 0.4713, 0.6038], ["H", "2i", 0.1014, 0.0496, 0.4935], ["H", "2i", 0.2264, 0.6036, 0.5901], ["H", "2i", 0.1955, 0.4007, 0.7503], ["H", "2i", 0.1992, 0.7199, 0.2417], ["H", "2i", 0.2546, 0.8699, 0.8558], ["H", "2i", 0.2298, 0.2851, 0.4701], ["H", "2i", 0.274, 0.0982, 0.9004], ["H", "2i", 0.3714, 0.1116, 0.5453], ["H", "2i", 0.3979, 0.3289, 0.4841], ["H", "2i", 0.4479, 0.7115, 0.7257], ["H", "2i", 0.4819, 0.9923, 0.2804], ["Cu", "2i", 0.3491, 0.4072, 0.1067], ["C", "2i", 0.0073, 0.3171, 0.1658], ["C", "2i", 0.0105, 0.4175, 0.2376], ["C", "2i", 0.1334, 0.8508, 0.8791], ["C", "2i", 0.1377, 0.5123, 0.6689], ["C", "2i", 0.1423, 0.7264, 0.8183], ["C", "2i", 0.1829, 0.9164, 0.3746], ["C", "2i", 0.314, 0.7584, 0.2118], ["C", "2i", 0.3283, 0.8582, 0.2734], ["C", "2i", 0.3562, 0.2468, 0.4592], ["C", "2i", 0.3891, 0.139, 0.866], ["C", "2i", 0.4023, 0.2369, 0.9301], ["C", "2i", 0.4482, 0.7122, 0.1067], ["C", "2i", 0.4762, 0.9099, 0.2346], ["O", "2i", 0.049, 0.88, 0.406], ["O", "2i", 0.1384, 0.457, 0.2246], ["O", "2i", 0.2065, 0.0098, 0.4276], ["O", "2i", 0.274, 0.6629, 0.7576], ["O", "2i", 0.4413, 0.629, 0.0346], ["O", "2i", 0.4416, 0.266, 0.3022]], "relaxed_in": "r²SCAN+rVV10", "starting_structure": "a measured one from the Crystallography Open Database"}, "values": {"refractive_index_at_long_wavelengths": 1.92, "electronic_permittivity": 3.69, "refractive_index_at_589_nm": 2.18, "refractive_index_at_589_nm_by_polarisation": {"at 55° from c": 1.55, "at 26° from b": 2.05, "at 42° from a": 2.77}, "birefringence_at_long_wavelengths": 0.756, "birefringence_at_589_nm": 1.217, "abbe_number": null, "onset_of_direct_absorption_at_1_per_μm_eV": 2.39, "onset_above_band_gap_eV": 0.0, "onset_of_direct_absorption_at_10_per_μm_eV": 2.57, "direct_absorption_at_589_nm_per_μm": 0, "efficiency_of_an_ideal_solar_cell_0.5_μm_thick_by_direct_absorption_percent": 14.6}, "ground_state": {"method": "r²SCAN+rVV10", "program": "dft", "energy_above_hull_meV_per_atom": 247, "magnetic_order": "antiferromagnetic"}, "notes_on_the_results": {"notes": ["Every transition is moved up by 0.86 eV, which makes the least direct gap 2.39 eV, as in HSE06. That is also its band gap.", "The transition across r²SCAN+rVV10's least direct gap, at Γ, is weak: its Kane energy 2|p|²/m is 0.04 eV, as a mean over polarisations. No transition at that point up to 3.0 eV higher has a mean Kane energy of 1 eV.", "Some polarisation reaches 1 per μm at 2.39 eV, and at 2.75 eV all of them do, a spread of 0.36 eV. The first polarisation lies at 32° from a and the last at 26° from c, 88° apart.", "Up to 9 eV, the mean ε₂, smoothed by 0.1 eV, has peaks of 4.8 at 3.0 eV, 2.2 at 3.9 eV, 1.9 at 5.4 eV and 1.7 at 7.1 eV.", "The mean index rises by 0.6670 from 656 to 486 nm, for an Abbe number of 1.8, which doesn't count, since the crystal absorbs at or near those wavelengths.", "Sunlight (AM1.5G) offers 7.6 mA/cm² above the band gap of 2.39 eV, of which a film 500 nm thick on a mirror, with no reflection at its front, absorbs 7.6. With only the radiative loss of a perfect absorber with that gap, a film's efficiency would be 14.6%.", "The remaining notes are on the crystal's structure and ground state.", "Its volume ends 6% smaller than in the measured structure from which it began. The calculation leaves out thermal and zero-point expansion."]}, "run_times": {"this_property": ["HSE06 single point with band energies (72 atoms, 18 k-points, bands at 6 k-points, spin-polarised): 4.8 min on 32 vCPUs (Intel Xeon).", "r²SCAN+rVV10 single point with independent-particle optics (72 atoms, 72 k-points, 36-point k-mesh for the optics, 298 bands, k·p interpolation between the k-points, spin-polarised): 10 min on 16 vCPUs (Intel Xeon).", "r²SCAN+rVV10 single point with independent-particle optics (72 atoms, 72 k-points, 1 k-point for the optics, 92 empty bands, spin-polarised): 10 min on 16 vCPUs (Intel Xeon).", "Together these used 7.9 vCPU-hours."]}}